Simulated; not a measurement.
{"formula": "YPt9Al2", "space_group": "P4/mmm", "property": "plasma frequency and Fermi velocity", "method": {"name": "r²SCAN", "program": "The DFT code and BoltzTraP2 26.3.1", "known_error": "In our tests on 28 metals, its plasma frequencies missed the measured ones by 13% in the median and were mostly too high, most of all in the magnets Fe and FeSn, at 1.7 and 2.6 times the measured."}, "notes": ["BoltzTraP2 interpolated the bands from 300 irreducible k-points. The sums over the Fermi surface are at 300 K, without spin–orbit coupling. The plasma frequency is Drude's, unscreened. All electrons are taken to have one mean free path λ, which isn't calculated. Correlations that make electrons heavier are left out."], "values": {"plasma_frequency_eV": 3.72, "rms_fermi_velocity_1e5_m_per_s": 3.63, "resistivity_times_mean_free_path_1e-16_ohm_m2": 14.1, "lowest_plasma_frequency_eV": 2.9, "highest_plasma_frequency_eV": 4.07, "resistivity_times_mean_free_path_along_best_axis_1e-16_ohm_m2": 11.8, "resistivity_times_mean_free_path_along_worst_axis_1e-16_ohm_m2": 22.6}, "structure": {"cell": {"a": 3.975, "c": 11.813}, "sites": [["Y", "1a", 0, 0, 0], ["Pt", "1c", 0.5, 0.5, 0], ["Pt", "2e", 0, 0.5, 0.5], ["Pt", "2h", 0.5, 0.5, 0.3405], ["Pt", "4i", 0, 0.5, 0.1815], ["Al", "2g", 0, 0, 0.34]], "relaxed_in": "r²SCAN", "starting_structure": "a calculated one from the Alexandria database"}, "ground_state": {"method": "r²SCAN", "program": "dft", "energy_above_hull_meV_per_atom": 23, "magnetic_order": "none"}, "notes_on_the_results": {"notes": ["The plasma frequency is 4.07 eV in the ab plane and 2.90 along c, with a root mean square of 3.72. On their own k-mesh, these sums have 0.63 states per eV and atom at the Fermi level.", "The resistivity times λ is 11.8 × 10⁻¹⁶ Ω m² in the ab plane and 22.6 along c, with a harmonic mean of 14.1."]}, "run_times": {"this_property": ["r²SCAN single point with band energies (12 atoms, 256 k-points, bands at 56 k-points): 16 s on 4 vCPUs (Intel Xeon).", "r²SCAN single point with band energies, 4 runs (12 atoms, 256 k-points): from 12 s (bands at 126 k-points) to 21 s (bands at 320 k-points) on 16 vCPUs (AMD EPYC), summing to 63 s.", "BoltzTraP2, band interpolation and Boltzmann transport, 3 runs (12 atoms, 11 bands): from 4 s (56 irreducible k-points) to 4 s (300 irreducible k-points) on 4 vCPUs (Intel Xeon), summing to 12 s.", "Together these used 19 vCPU-minutes."]}}